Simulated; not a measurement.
{"formula": "Ni3Cu", "space_group": "R-3m", "property": "electric field gradients and quadrupole couplings", "method": {"name": "r²SCAN", "program": "our DFT code", "known_error": "In our tests on 74 crystals, none a known magnet or with a U, 83 quadrupole couplings lay typically 10% from the measured ones, but small ones can be far off, and in four salts with nearly degenerate d orbitals Fe's Mössbauer splittings were mostly 1.6 to 3 times too large."}, "notes": ["The gradients are for atoms at rest. Vzz is the tensor's principal value of largest size. A coupling is the size of eQVzz/h, for the isotope's tabulated quadrupole moment Q (Stone, IAEA, INDC(NDS)-0833, 2021).", "The gradient at Ni is less sure than the known error says. In our repeats of gradients over 0.3 × 10²¹ V/m² that passed our other checks, our DFT code's and VASP's sizes differed by over a quarter at 17 of 48 sites of Ni and 12 of 44 of Ir, against 4% of all others.", "The gradients are those of the magnetic state, whose order, uneven filling of the orbitals or slight distortion can give a site a gradient or an asymmetry that the structure's symmetry forbids. Where it makes a site's atoms differ, the largest is given. An NQR line leaves out the hyperfine field of that order, which would split it.", "The remaining notes are on the crystal's structure and ground state.", "r²SCAN can give a metal moments that are too large, or that the real one lacks, and can choose the wrong order."], "caution": "Some of these results are doubtful; see the notes after them.", "values": {"sites": {"Ni": {"Vzz_1e21_V_per_m2": -1.13, "asymmetry": 0.25, "isotope": "61Ni", "quadrupole_coupling_size_MHz": 4.43, "highest_NQR_line_MHz": 2.24}, "Cu": {"Vzz_1e21_V_per_m2": -0.17, "asymmetry": 0.0, "Vzz_axis": "along c (towards a neighbouring Cu)", "isotope": "63Cu", "quadrupole_coupling_size_MHz": 0.921, "highest_NQR_line_MHz": 0.46}}}, "structure": {"cell": {"a": 7.865, "c": 2.408}, "sites": [["Ni", "9d", 0.5, 0, 0.5], ["Cu", "3b", 0, 0, 0.5]], "relaxed_in": "r²SCAN", "starting_structure": "a calculated one from the Alexandria database"}, "ground_state": {"method": "r²SCAN", "program": "our DFT code", "energy_above_hull_meV_per_atom": 123, "magnetic_order": "ferromagnetic"}, "notes_on_the_results": {"notes": ["By Löwdin's projections, Cu's d orbitals hold 9.76 electrons, and dxy + dx²−y² − (dxz + dyz)/2 − dz² is −0.03, with z along the axis of Vzz. These counts move charge from anions to cations, so they compare only between sites with like neighbours, and to about 0.03 electron. A positive imbalance makes Vzz more positive, but uneven p orbitals, which aren't counted, often outweigh it.", "At Ni, a coarser mesh of k-points may change the gradient by up to a quarter, or by 0.04 × 10²¹ V/m² where it is small.", "The remaining notes are on the crystal's structure and ground state.", "The search of magnetic orders also led to another form, with space group C2/m and 10.78 Å³ per atom, which is 9 meV per atom lower.", "Another structure of this formula, one from Alexandria in space group R-3m too but with its atoms arranged differently, lies 98 meV per atom below the crystal."]}, "run_times": {"this_property": ["Our DFT code, r²SCAN single point with electric field gradients, 2 runs (4 atoms, spin-polarised): 59 s (9,826 k-points) and 3.0 min (24,334 k-points) on 16 vCPUs (Intel Xeon).", "Our DFT code, r²SCAN single point (4 atoms, 5,488 k-points, spin-polarised): 41 s on 16 vCPUs (Intel Xeon).", "Together these used 75 vCPU-minutes."]}}